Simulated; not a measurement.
{"formula": "LaAu4Al8Si", "space_group": "P4mm", "property": "plasma frequency and Fermi velocity", "method": {"name": "r²SCAN", "program": "The DFT code and BoltzTraP2 26.3.1", "known_error": "In our tests on 28 metals, its plasma frequencies missed the measured ones by 13% in the median and were mostly too high, most of all in the magnets Fe and FeSn, at 1.7 and 2.6 times the measured."}, "notes": ["BoltzTraP2 interpolated the bands from 540 irreducible k-points. The sums over the Fermi surface are at 300 K, without spin–orbit coupling. The plasma frequency is Drude's, unscreened. All electrons are taken to have one mean free path λ, which isn't calculated. Correlations that make electrons heavier are left out."], "structure": {"cell": {"a": 4.289, "c": 14.256}, "sites": [["La", "1a", 0, 0, 0], ["Au", "1a", 0, 0, 0.2778], ["Au", "1a", 0, 0, 0.6961], ["Au", "1b", 0.5, 0.5, 0.4878], ["Au", "1b", 0.5, 0.5, 0.902], ["Al", "2c", 0.5, 0, 0.18], ["Al", "2c", 0.5, 0, 0.3839], ["Al", "2c", 0.5, 0, 0.593], ["Al", "2c", 0.5, 0, 0.8004], ["Si", "1b", 0.5, 0.5, 0.0746]], "relaxed_in": "r²SCAN", "starting_structure": "a calculated one, made by putting other elements into a structure from the Materials Project or the Crystallography Open Database and relaxing it with the learned potential PET-OMat"}, "values": {"plasma_frequency_eV": 4.23, "rms_fermi_velocity_1e5_m_per_s": 6.97, "resistivity_times_mean_free_path_1e-16_ohm_m2": 20.3, "lowest_plasma_frequency_eV": 2.42, "highest_plasma_frequency_eV": 4.89, "resistivity_times_mean_free_path_along_best_axis_1e-16_ohm_m2": 15.6, "resistivity_times_mean_free_path_along_worst_axis_1e-16_ohm_m2": 52.1}, "ground_state": {"method": "r²SCAN", "program": "dft", "energy_above_hull_meV_per_atom": 12, "magnetic_order": "none"}, "notes_on_the_results": {"notes": ["The plasma frequency is 4.89 eV in the ab plane and 2.42 along c, with a root mean square of 4.23. On their own k-mesh, these sums have 0.26 states per eV and atom at the Fermi level.", "The resistivity times λ is 15.6 × 10⁻¹⁶ Ω m² in the ab plane and 52.1 along c, with a harmonic mean of 20.3.", "The remaining notes are on the crystal's structure and ground state.", "The crystal lies 12 meV per atom above another structure of this formula, one built by analogy with a form of SmAu₄Al₈Si, in space group I4/mmm."]}, "run_times": {"this_property": ["r²SCAN single point with band energies, 7 runs (14 atoms, 243 k-points): from 11 s (bands at 44 k-points) to 31 s (bands at 540 k-points) on 16 vCPUs (AMD EPYC), summing to 2.5 min.", "BoltzTraP2, band interpolation and Boltzmann transport, 4 runs (14 atoms, 5 bands): from 5 s (44 irreducible k-points) to 8 s (540 irreducible k-points) on 4 vCPUs (AMD EPYC), summing to 25 s.", "Together these used 41 vCPU-minutes."]}}